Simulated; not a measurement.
{"formula": "Tl2MgCdBr6", "space_group": "R-3", "property": "orbital make-up of the electronic states", "method": {"name": "r²SCAN+rVV10, with Löwdin's projections of the states", "program": "our DFT code", "known_error": "In our tests on 61 crystals, our DFT code and VASP agreed within 0.05 eV on a centre and 1 point on a share nine times in ten, but another choice of orbitals often changes a share by 10 to 60% of itself, and typically moves a centre by 0.1 eV, or by 0.3 for an early metal's d and 0.7 for a metal's p."}, "notes": ["Our DFT code projects the states on free atoms' orbitals, made orthogonal by Löwdin's method, and our own script averages over energy, so counts and shares are approximate.", "A shell's centre is the mean energy of the middle 80% of its filled states, over all its element's atoms, and its marks are the means around their 10% and 90% points. Its count includes its share of the bonds, so a formally empty shell has one too.", "In our tests against measurement (in arXiv:1505.05245 and arXiv:2007.11150), r²SCAN put the d states of Zn and Cd 1.6 to 3.2 eV too high.", "Energies are from the valence-band top, and states are counted down to −17 eV. A shell may have gaps between its marks, so its centre is a mean and needn't be a level. Weight in a distant band can pull a mark far out, and the centre too.", "The shares of the highest filled and the lowest empty state are means over any states that are degenerate with them. Those within 0.3 eV can differ, since a flatter band nearby can outweigh that state.", "These states are calculated without spin–orbit coupling, which would split Br 4p and Tl 6p.", "The remaining notes are on the crystal's structure and ground state.", "Without spin–orbit coupling, the gap in r²SCAN+rVV10 of a halide of Tl or Pb is typically about 10% too narrow."], "caution": "Some of these results are doubtful; see the notes after them.", "structure": {"cell": {"a": 7.588, "c": 17.92}, "sites": [["Tl", "6c", 0, 0, 0.2473], ["Mg", "3a", 0, 0, 0], ["Cd", "3b", 0, 0, 0.5], ["Br", "18f", 0.0079, 0.4357, 0.7494]], "relaxed_in": "r²SCAN+rVV10", "starting_structure": "a calculated one from the Alexandria database"}, "values": {"filled_shells": {"Tl 6s": {"electrons_per_atom": 2.0, "centre_eV": -3.27, "lower_mark_eV": -4.2, "upper_mark_eV": -0.4}, "Tl 6p": {"electrons_per_atom": 0.8, "centre_eV": null, "lower_mark_eV": null, "upper_mark_eV": -1.0}, "Cd 4d": {"electrons_per_atom": 10.0, "centre_eV": -7.5, "lower_mark_eV": -7.6, "upper_mark_eV": -7.4}, "Br 4p": {"electrons_per_atom": 5.6, "centre_eV": -1.56, "lower_mark_eV": -3.6, "upper_mark_eV": -0.4}}, "shares_within_0.3_eV_of_the_valence_band_top_percent": {"Br 4p": 82, "Tl 6s": 16, "the rest": 1}, "shares_within_0.3_eV_of_the_conduction_band_bottom_percent": {"Br 4p": 16, "Tl 6s": 1, "the rest": 82}, "shares_of_the_highest_filled_state_percent": {"Br 4p": 83, "Tl 6s": 16, "Tl 6p": 1, "the rest": 1}, "shares_of_the_lowest_empty_state_percent": {"Br 4p": 15, "Tl 6s": 2, "the rest": 83}}, "ground_state": {"method": "r²SCAN+rVV10", "program": "our DFT code", "energy_above_hull_meV_per_atom": 53, "magnetic_order": "none"}, "notes_on_the_results": {"notes": ["Part of Tl 6p lies far down, among the s bands, which pull its lower mark down to −14.0 eV, and can pull its centre too, which comes out at −4.04 eV, so neither is given as a value.", "The rest of the states lies in shells that aren't named, such as most elements' outer s, or in no orbital, as between the atoms. At the conduction-band bottom it is so large that the named shells are a poor description. Most metals' empty p shells aren't projected on, so their neighbours' counts and shares take in part of that weight.", "The remaining notes are on the crystal's structure and ground state.", "The crystal's relaxation began in space group R3 with 10 atoms in the primitive cell, and ended within 0.03 Å of the higher symmetry of space group R-3."]}, "run_times": {"this_property": ["Our DFT code, r²SCAN+rVV10 single point with density of states (10 atoms, 4×4×4 k-mesh, 9×9×9 k-mesh for the density of states): 27 s on 16 vCPUs (Intel Xeon)."]}}